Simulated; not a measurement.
{"material": "amorphous SiO₂/largely crystalline HfO₂ with an oxide layer of 75% Tc and 25% Ge", "family": "dipole layers between amorphous silica and largely crystalline hafnia", "design": {"dopant": "Ge", "codopant": "Tc", "share": 75}, "added_cations_1e14_per_cm2": {"Ge": 1.81, "Tc": 5.44}, "method": "Learned potentials made this structure. NEP89 quenched the two films, and PET-MAD relaxed them, and then, with every mass set to 25 u, melted the middle of the stack at 5000 K, held it at 3200 K for 4.5 ps, cooled it to 1400 K in 9 ps and then to 100 K, and relaxed it. r²SCAN at 500 eV (PAW, Γ point, dipole correction) then relaxed it for up to 12 steps, towards 0.12 eV/Å. Atoms tagged 0 stayed where the potentials put them, and those tagged 2 moved as one body. The undoped stacks' and crystalline oxides' values were calculated beforehand in the DFT code, with the same PAW files. A threshold shift is the vacuum step of a blank, which is the same stack with a layer of HfO₂, less this stack's. In trials with Tc alone, no chain of bonds joined the silica to the hafnia in 8 of 11 cells. The shift of such a cell is that of two separate faces with the oxide between them, and not of a bonded gate stack.", "check_against_measurements": "This method missed its check: for six elements, differences between mean shifts were 0.32 V off, where 0.25 was allowed and predicting no change gives 0.44. That supports a large change's direction, and not its size. The other quantities are unchecked. No measured shift was compared for Ge. No measured shift was compared for Tc.", "limits": "There is no silicon channel, gate metal or fixed charge, and the layer was put at the interface by hand. The potentials have no explicit long-range electrostatics. PET-MAD's energies favour large dipoles more than r²SCAN's do, so it probably exaggerates differences between layers. The slab's free faces can set its gap. The melt's height is fixed by an assumed volume for each oxide, which the added thickness mostly repeats.", "note": "This is one small glass. Its step scatters from glass to glass by 0.6 to 1.2 V, depending on the layer, so only the mean of many is a prediction. A state's shares are as the DFT code divides it among the atoms, and another division would give other shares.", "zero_of_the_shifts": "The blank only adds HfO₂ to HfO₂, which should shift nothing, yet its vacuum step lies 0.26 ± 0.05 V from that of the stack with no layer, for an unknown cause. So the zero of these shifts is unsure by about that much, and those from the blank were mostly more negative than the measured ones.", "r2SCAN": {"vacuum_step_hafnia_less_silica_eV": -0.779, "slab_gap_eV": 0.965, "highest_filled_state_shares": {"O": 0.96, "Si": 0.0, "Hf": 0.04, "Tc": 0.0, "Ge": 0.0}, "lowest_empty_state_shares": {"O": 0.45, "Si": 0.01, "Hf": 0.01, "Tc": 0.52, "Ge": 0.01}, "threshold_shift_V": -1.224, "largest_force_left_eV_per_angstrom": 0.606, "dopants": {"Ge": {"effective_coordination_number": 3.98, "oxygen_bond_angstrom": 1.747, "share_of_its_oxygens_on_Si": 0.38, "share_of_its_oxygens_on_Hf": 0.12}, "Tc": {"effective_coordination_number": 4.03, "oxygen_bond_angstrom": 1.739, "share_of_its_oxygens_on_Si": 0.04, "share_of_its_oxygens_on_Hf": 0.35}}, "Si_O_Si_bridges": 46, "oxygens_on_one_Si": 4, "O_O_bonds": 0}, "structure_from_the_learned_potentials": {"cell_angstrom": [10.5, 10.5, 32.0], "elements": "O O Si O Si Si Si O O O O Si O O O O O O O Si O Si O Si O Si Si O O Si O Si O O O O O Si O O Si O Si Si O O Si O O O O Si Si O O O Si O Si O O O O O O O O Si O Si Si O Hf O O Hf O Hf O O Hf O Hf O O O O O Hf Hf O O Hf O O O O Hf O O Hf O O O O O O O Hf Hf O O O O Hf O Hf O Hf Hf O O Hf Hf Hf O O Hf O O Hf O Hf O O O O Hf O Hf O O O O O Tc O Tc O O O O O O O Tc O O O O O O O Tc O Ge O Ge O O O O O O O Tc Tc", "tags": "011100011011011010010101011011011011110001000101111110110001100010011101221111111222212112211211212112111122122121222221122211212222211122112121111111111111111111111111111111111", "positions_angstrom": [[1.367, 3.552, 9.101], [1.577, 5.069, 11.366], [6.816, 4.956, 9.591], [4.939, 4.327, 12.485], [2.68, 0.043, 7.306], [1.785, 3.06, 7.604], [7.221, 2.867, 5.989], [4.442, 9.644, 13.075], [8.761, 8.916, 10.97], [1.906, 1.447, 7.538], [6.166, 9.762, 11.301], [4.048, 8.196, 12.418], [5.672, 4.278, 8.693], [10.445, 8.911, 14.421], [5.15, 7.035, 12.74], [3.459, 10.0, 8.652], [2.942, 2.792, 13.325], [0.466, 3.497, 6.679], [2.461, 7.602, 8.631], [1.411, 2.274, 13.238], [6.526, 1.433, 5.588], [10.419, 7.317, 14.69], [8.234, 2.994, 7.342], [7.602, 9.981, 10.584], [9.153, 5.465, 6.612], [5.8, 5.683, 12.148], [8.114, 1.264, 12.681], [6.089, 9.77, 6.822], [8.076, 0.949, 11.076], [5.531, 0.189, 12.492], [8.081, 5.749, 8.93], [10.361, 8.714, 10.781], [0.977, 2.526, 11.669], [5.876, 3.805, 6.202], [1.356, 0.72, 13.727], [0.109, 7.123, 10.827], [5.968, 5.964, 10.559], [1.758, 3.596, 10.673], [10.291, 7.312, 7.925], [7.688, 7.738, 7.4], [4.943, 3.433, 7.513], [9.367, 0.485, 13.28], [8.811, 6.591, 7.732], [9.366, 3.856, 6.459], [3.839, 0.305, 6.158], [3.712, 8.321, 10.828], [5.399, 0.698, 6.554], [3.337, 3.239, 10.749], [9.592, 4.783, 11.655], [7.434, 3.826, 10.581], [1.219, 6.982, 15.621], [0.245, 5.878, 11.831], [8.15, 4.189, 11.992], [5.242, 8.067, 8.612], [8.232, 2.848, 12.874], [0.406, 3.118, 14.239], [3.756, 8.474, 9.183], [8.5, 3.417, 5.07], [6.584, 8.789, 7.99], [4.878, 1.592, 12.013], [0.165, 6.447, 13.341], [1.533, 9.385, 7.009], [3.312, 3.668, 7.302], [7.314, 9.8, 9.038], [6.793, 0.644, 13.41], [0.505, 9.265, 9.402], [5.182, 1.82, 7.745], [0.208, 10.119, 13.385], [7.286, 5.358, 12.728], [4.083, 2.987, 12.168], [1.046, 8.33, 8.188], [0.63, 9.478, 11.968], [8.586, 9.685, 25.396], [5.088, 0.62, 26.923], [9.774, 3.076, 20.557], [1.383, 6.261, 20.881], [8.572, 3.986, 23.265], [0.182, 3.597, 18.806], [6.886, 3.518, 19.017], [8.841, 9.218, 23.167], [8.346, 1.645, 19.727], [10.333, 5.552, 25.114], [1.582, 4.433, 25.4], [3.336, 0.297, 25.111], [3.334, 5.544, 25.105], [7.997, 6.781, 22.586], [10.336, 0.302, 25.103], [9.166, 2.468, 18.042], [10.393, 3.187, 22.611], [6.836, 7.02, 26.496], [1.584, 0.619, 26.924], [2.267, 7.232, 18.803], [6.715, 3.364, 22.723], [1.581, 3.061, 26.874], [1.798, 1.956, 21.919], [7.33, 8.169, 18.874], [5.081, 3.062, 26.878], [5.431, 0.616, 21.681], [3.334, 3.018, 24.918], [4.957, 4.498, 23.216], [10.343, 10.162, 21.956], [8.583, 5.872, 26.93], [8.491, 3.942, 15.372], [0.137, 5.49, 22.217], [1.614, 3.972, 23.424], [5.153, 1.982, 23.118], [10.334, 8.275, 24.917], [6.835, 8.274, 24.913], [6.868, 8.413, 22.748], [10.336, 7.022, 26.502], [5.085, 5.871, 26.919], [5.151, 7.316, 22.701], [10.336, 3.026, 24.916], [2.974, 4.746, 21.344], [3.336, 7.017, 26.493], [3.335, 8.27, 24.909], [10.336, 1.769, 26.498], [6.837, 0.301, 25.106], [6.836, 1.767, 26.501], [3.288, 3.087, 22.686], [9.78, 1.339, 22.739], [8.586, 0.619, 26.924], [1.585, 9.684, 25.395], [3.335, 1.767, 26.502], [9.807, 7.123, 23.063], [7.054, 1.958, 21.316], [8.584, 8.314, 26.869], [3.391, 8.775, 22.692], [5.084, 8.312, 26.867], [8.587, 3.061, 26.872], [5.084, 4.429, 25.399], [6.836, 5.548, 25.108], [8.585, 4.436, 25.401], [4.594, 4.588, 17.304], [8.388, 5.647, 19.952], [0.22, 7.945, 21.517], [1.587, 8.312, 26.868], [5.086, 9.683, 25.395], [1.786, 2.51, 19.316], [4.677, 5.797, 21.542], [1.587, 5.871, 26.925], [1.594, 9.547, 23.231], [6.83, 3.022, 24.92], [6.689, 9.633, 21.262], [3.812, 7.482, 16.216], [6.939, 5.207, 19.254], [9.339, 0.1, 20.307], [3.158, 8.26, 17.775], [4.449, 8.826, 18.673], [1.374, 10.44, 20.331], [2.175, 9.54, 17.341], [9.309, 1.384, 15.71], [6.367, 4.669, 21.198], [4.082, 2.133, 20.869], [6.951, 0.53, 18.694], [4.782, 4.519, 15.632], [7.353, 5.729, 17.497], [2.779, 7.709, 13.359], [0.67, 5.377, 19.349], [5.155, 9.745, 23.319], [3.055, 7.307, 21.396], [10.084, 4.685, 17.032], [3.29, 5.212, 14.774], [2.597, 1.162, 20.138], [8.914, 9.602, 17.177], [2.792, 6.891, 14.898], [3.653, 10.194, 21.304], [8.635, 5.431, 16.343], [9.053, 6.87, 15.448], [3.539, 0.703, 18.832], [6.278, 9.24, 16.547], [5.059, 2.925, 15.188], [6.119, 5.452, 15.199], [5.441, 6.149, 19.558], [0.959, 2.712, 16.816], [10.003, 2.876, 15.879], [7.36, 9.494, 17.82]]}, "structure_after_r2SCAN": {"cell_angstrom": [10.5, 10.5, 32.0], "elements": "O O Si O Si Si Si O O O O Si O O O O O O O Si O Si O Si O Si Si O O Si O Si O O O O O Si O O Si O Si Si O O Si O O O O Si Si O O O Si O Si O O O O O O O O Si O Si Si O Hf O O Hf O Hf O O Hf O Hf O O O O O Hf Hf O O Hf O O O O Hf O O Hf O O O O O O O Hf Hf O O O O Hf O Hf O Hf Hf O O Hf Hf Hf O O Hf O O Hf O Hf O O O O Hf O Hf O O O O O Tc O Tc O O O O O O O Tc O O O O O O O Tc O Ge O Ge O O O O O O O Tc Tc", "tags": "011100011011011010010101011011011011110001000101111110110001100010011101221111111222212112211211212112111122122121222221122211212222211122112121111111111111111111111111111111111", "positions_angstrom": [[1.367, 3.552, 9.101], [1.695, 5.104, 11.283], [6.831, 4.948, 9.588], [5.038, 4.383, 12.45], [2.68, 0.043, 7.306], [1.785, 3.06, 7.604], [7.221, 2.867, 5.989], [4.53, 9.735, 13.05], [8.782, 8.863, 10.936], [1.906, 1.447, 7.538], [6.259, 9.78, 11.319], [4.178, 8.27, 12.401], [5.672, 4.278, 8.693], [10.621, 8.962, 14.396], [5.305, 7.125, 12.709], [3.459, 10.0, 8.652], [3.156, 2.792, 13.286], [0.466, 3.497, 6.679], [2.461, 7.602, 8.631], [1.602, 2.333, 13.281], [6.526, 1.433, 5.588], [10.728, 7.371, 14.625], [8.234, 2.994, 7.342], [7.675, 9.984, 10.577], [9.153, 5.465, 6.612], [5.893, 5.74, 12.128], [8.231, 1.302, 12.715], [6.089, 9.77, 6.822], [8.224, 0.916, 11.115], [5.639, 0.26, 12.468], [8.081, 5.749, 8.93], [10.389, 8.722, 10.791], [1.1, 2.593, 11.723], [5.876, 3.805, 6.202], [1.519, 0.749, 13.664], [0.181, 7.143, 10.82], [6.006, 5.983, 10.532], [1.845, 3.608, 10.657], [10.291, 7.312, 7.925], [7.688, 7.738, 7.4], [4.943, 3.433, 7.513], [9.474, 0.59, 13.415], [8.811, 6.591, 7.732], [9.366, 3.856, 6.459], [3.839, 0.305, 6.158], [3.761, 8.36, 10.827], [5.399, 0.698, 6.554], [3.43, 3.258, 10.689], [9.699, 4.829, 11.7], [7.505, 3.855, 10.585], [1.504, 7.114, 15.6], [0.388, 5.899, 11.809], [8.244, 4.235, 11.989], [5.242, 8.067, 8.612], [8.319, 2.898, 12.878], [0.78, 3.174, 14.4], [3.756, 8.474, 9.183], [8.5, 3.417, 5.07], [6.584, 8.789, 7.99], [5.065, 1.663, 11.899], [0.486, 6.5, 13.288], [1.533, 9.385, 7.009], [3.312, 3.668, 7.302], [7.314, 9.8, 9.038], [6.885, 0.696, 13.409], [0.505, 9.265, 9.402], [5.182, 1.82, 7.745], [0.312, 10.204, 13.39], [7.376, 5.416, 12.702], [4.223, 3.029, 12.092], [1.046, 8.33, 8.188], [0.614, 9.564, 11.941], [9.874, 10.385, 25.443], [6.376, 1.321, 26.97], [10.975, 3.692, 20.512], [2.651, 6.939, 20.872], [9.842, 4.713, 23.312], [1.348, 4.25, 18.781], [8.049, 3.917, 19.166], [10.14, 9.924, 23.248], [9.614, 2.085, 19.994], [11.621, 6.253, 25.162], [2.869, 5.134, 25.447], [4.624, 0.997, 25.159], [4.622, 6.244, 25.152], [9.288, 7.525, 22.527], [11.624, 1.002, 25.151], [10.345, 2.745, 18.112], [11.654, 3.893, 22.64], [8.124, 7.72, 26.544], [2.872, 1.319, 26.972], [3.134, 8.209, 18.92], [7.984, 4.04, 22.822], [2.869, 3.761, 26.922], [2.961, 2.62, 22.014], [8.312, 8.561, 19.114], [6.369, 3.763, 26.925], [6.632, 1.308, 21.772], [4.621, 3.719, 24.965], [6.228, 5.192, 23.272], [11.7, 10.914, 22.149], [9.871, 6.573, 26.978], [9.177, 3.8, 15.849], [1.366, 6.14, 22.158], [2.868, 4.7, 23.469], [6.363, 2.694, 23.172], [11.622, 8.976, 24.965], [8.123, 8.974, 24.961], [8.183, 9.15, 22.778], [11.623, 7.723, 26.55], [6.373, 6.571, 26.967], [6.468, 8.049, 22.654], [11.624, 3.726, 24.964], [4.234, 5.396, 21.407], [4.624, 7.718, 26.54], [4.623, 8.97, 24.956], [11.624, 2.469, 26.545], [8.125, 1.002, 25.154], [8.124, 2.467, 26.549], [4.485, 3.761, 22.726], [10.883, 2.083, 22.728], [9.874, 1.32, 26.971], [2.873, 10.384, 25.443], [4.623, 2.468, 26.55], [11.085, 7.774, 23.093], [8.273, 2.63, 21.419], [9.872, 9.015, 26.917], [4.684, 9.425, 22.741], [6.372, 9.012, 26.914], [9.875, 3.761, 26.919], [6.372, 5.13, 25.446], [8.124, 6.249, 25.155], [9.873, 5.136, 25.449], [4.798, 4.684, 17.49], [9.557, 6.127, 19.701], [1.545, 8.622, 21.627], [2.875, 9.013, 26.916], [6.374, 10.384, 25.443], [2.947, 3.05, 19.281], [5.927, 6.457, 21.616], [2.875, 6.572, 26.973], [2.911, 10.258, 23.301], [8.118, 3.722, 24.968], [8.004, 10.44, 21.331], [4.153, 7.772, 16.137], [8.001, 5.618, 19.34], [10.664, 0.582, 20.467], [3.96, 8.895, 17.591], [5.518, 9.262, 18.07], [2.614, 11.082, 20.416], [3.172, 10.282, 17.1], [10.55, 1.236, 16.004], [7.674, 5.337, 21.288], [5.25, 2.769, 20.879], [8.454, 0.926, 18.718], [4.998, 4.475, 15.832], [7.986, 5.972, 17.5], [2.96, 7.763, 13.371], [2.164, 5.874, 19.325], [6.428, 10.442, 23.366], [4.3, 7.925, 21.498], [10.808, 5.174, 17.249], [3.652, 5.356, 14.896], [3.836, 1.771, 20.112], [10.461, 9.58, 17.768], [3.089, 7.017, 14.941], [4.912, 10.821, 21.342], [9.3, 5.488, 16.459], [9.392, 6.783, 15.314], [4.741, 1.174, 18.841], [7.996, 9.612, 16.588], [5.0, 2.839, 15.47], [6.487, 5.122, 15.382], [6.468, 6.536, 19.593], [1.927, 3.212, 16.76], [10.771, 2.871, 16.266], [8.812, 9.781, 18.052]]}, "run_times": ["melt and quench of 2 cells with the learned potential PET-MAD, 64 runs (177 atoms): 2,318 to 9,558 s each on 4 vCPUs (AMD EPYC, Intel Xeon).", "r²SCAN relaxation, 124 runs (177 atoms): 171 to 2,116 s each on 16 vCPUs (AMD EPYC, Intel Xeon).", "HSE06 single point, 3 runs (177 atoms): 938 to 993 s each on 16 vCPUs (AMD EPYC)."]}